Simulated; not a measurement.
{"formula": "AgAlSiS4", "space_group": "I-4", "property": "effective masses", "method": {"name": "r²SCAN without spin–orbit coupling or phonons, as the bare bands' conductivity masses, averaged over each edge's carriers at 300 K", "program": "The DFT code and BoltzTraP2 26.3.1", "known_error": "In our tests against HSE06 with spin–orbit coupling, r²SCAN's mean masses were 8% off for the electrons of 12 semiconductors and 13% off for the holes of nine, which were mostly too light."}, "notes": ["A carrier's mass is the harmonic mean over directions.", "The distance to the next band is the least at one k-point, among the states within 0.1 eV of the edge.", "Coordinates of k are in the reciprocal axes of the conventional cell.", "The remaining notes are on the crystal's structure and ground state.", "r²SCAN puts Cu's and Ag's filled d levels too high, so such a compound's gap is typically 0.6 to 1.1 eV too narrow, and can close."], "values": {"electron_mass_mₑ": 0.44, "electron_masses_by_direction_mₑ": {"in the ab plane": 0.41, "along c": 0.52}, "electron_density_of_states_mass_mₑ": 0.61, "effective_density_of_conduction_states_at_300_K_per_cm3": 1.2e+19, "conduction_bottom_at": "near k = (0, 0, 0.07)", "distance_to_the_next_conduction_band_eV": 0.01, "hole_mass_mₑ": 2.3, "hole_masses_by_direction_mₑ": {"in the ab plane": 2.0, "along c": 3.2}, "hole_density_of_states_mass_mₑ": 6.4, "effective_density_of_valence_states_at_300_K_per_cm3": 4e+20, "valence_top_at": "near k = (0.04, 0.31, 1)", "distance_to_the_next_valence_band_eV": 0.38}, "structure": {"cell": {"a": 5.735, "c": 9.417}, "sites": [["Ag", "2a", 0, 0, 0], ["Al", "2b", 0, 0, 0.5], ["Si", "2c", 0, 0.5, 0.25], ["S", "8g", 0.2056, 0.2528, 0.364]], "relaxed_in": "r²SCAN", "starting_structure": "a calculated one from the Alexandria database"}, "ground_state": {"method": "r²SCAN", "program": "dft", "energy_above_hull_meV_per_atom": 7, "magnetic_order": "none"}, "run_times": {"this_property": ["r²SCAN single point with band energies, 3 runs (7 atoms, 4×4×4 k-mesh): from 7 s (bands at 1 k-point) to 15 s (bands at 94 k-points) on 4 vCPUs, summing to 33 s.", "r²SCAN single point with band energies, 4 runs (7 atoms, 4×4×4 k-mesh): from 10 s (bands at 250 k-points) to 15 s (bands at 320 k-points) on 16 vCPUs (AMD EPYC), summing to 51 s.", "BoltzTraP2, band interpolation and Boltzmann transport (7 atoms, 4 bands, 629 irreducible k-points): 21 s on 4 vCPUs (Intel Xeon).", "Together these used 17 vCPU-minutes."]}}